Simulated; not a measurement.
{"formula": "HgNiPaSe3", "space_group": "P-1", "property": "orbital make-up of the electronic states", "method": {"name": "r²SCAN+rVV10, with Löwdin's projections of the states", "program": "our DFT code", "known_error": "In our tests on 61 crystals, our DFT code and VASP agreed within 0.05 eV on a centre and 1 point on a share nine times in ten, but another choice of orbitals often changes a share by 10 to 60% of itself, and typically moves a centre by 0.1 eV, or by 0.3 for an early metal's d and 0.7 for a metal's p."}, "notes": ["Our DFT code projects the states on free atoms' orbitals, made orthogonal by Löwdin's method, and our own script averages over energy, so counts and shares are approximate.", "A shell's centre is the mean energy of the middle 80% of its filled states, over all its element's atoms, and its marks are the means around their 10% and 90% points. Its count includes its share of the bonds, so a formally empty shell has one too.", "In reality the 5f states of Pa are much changed by spin–orbit coupling and by correlation, which are left out, so their figures are only a rough guide.", "The shares of the highest filled and the lowest empty state are means over any states that are degenerate with them. Those within 0.3 eV can differ, since a flatter band nearby can outweigh that state.", "The rest of the states lies in shells that aren't named, such as most elements' outer s, or in no orbital, as between the atoms. Most metals' empty p shells aren't projected on, so their neighbours' counts and shares take in part of that weight.", "The d shell of Pa is wide enough to take in part of the neighbours' states, so its weight in the filled states can be too high.", "These states are calculated without spin–orbit coupling, which would split Hg 5d and Se 4p.", "The remaining notes are on the crystal's structure and ground state.", "Few compounds of Pa have been made, so a missing competing phase is likelier than usual.", "r²SCAN's large moments can open a gap in a chalcogenide or pnictide of Fe, Co or Ni that is really a metal, as FeSe is, though a real gap may also be over twice as wide.", "r²SCAN+rVV10 can choose the wrong magnetic order, or give one to a crystal that really has none."], "caution": "The crystal's structure or ground state is in some doubt; see the notes after the results.", "values": {"filled_shells": {"Hg 5d": {"electrons_per_atom": 10.0, "centre_eV": -5.18, "lower_mark_eV": -5.3, "upper_mark_eV": -4.9}, "Ni 3d": {"electrons_per_atom": 8.7, "centre_eV": -1.89, "lower_mark_eV": -3.8, "upper_mark_eV": -0.6}, "Pa 6d": {"electrons_per_atom": 2.9, "centre_eV": null, "lower_mark_eV": null, "upper_mark_eV": -1.3}, "Pa 5f": {"electrons_per_atom": 1.6, "centre_eV": -1.69, "lower_mark_eV": -3.5, "upper_mark_eV": -0.3}, "Se 4p": {"electrons_per_atom": 4.3, "centre_eV": -3.13, "lower_mark_eV": -4.8, "upper_mark_eV": -1.3}}, "shares_within_0.3_eV_of_the_valence_band_top_percent": {"Ni 3d": 43, "Se 4p": 23, "Pa 5f": 18, "Pa 6d": 4, "the rest": 11}, "shares_within_0.3_eV_of_the_conduction_band_bottom_percent": {"Pa 5f": 47, "Ni 3d": 36, "Se 4p": 9, "Pa 6d": 4, "the rest": 4}, "shares_of_the_highest_filled_state_percent": {"Ni 3d": 41, "Pa 5f": 19, "Se 4p": 17, "Pa 6d": 4, "the rest": 20}, "shares_of_the_lowest_empty_state_percent": {"Ni 3d": 46, "Pa 5f": 29, "Se 4p": 14, "Pa 6d": 5, "the rest": 5}}, "structure": {"cell": {"a": 3.97, "b": 9.58, "c": 9.731, "alpha": 65.58, "beta": 89.46, "gamma": 89.69}, "sites": [["Hg", "2i", 0.2402, 0.2374, 0.2881], ["Ni", "2i", 0.2223, 0.5843, 0.4192], ["Pa", "2i", 0.2523, 0.1713, 0.811], ["Se", "2i", 0.2454, 0.8525, 0.3739], ["Se", "2i", 0.2521, 0.8438, 0.9742], ["Se", "2i", 0.2673, 0.4818, 0.6869]], "relaxed_in": "r²SCAN+rVV10", "starting_structure": "a calculated one from the Alexandria database"}, "ground_state": {"method": "r²SCAN+rVV10", "program": "our DFT code", "energy_above_hull_meV_per_atom": 103, "magnetic_order": "antiferromagnetic"}, "notes_on_the_results": {"notes": ["Part of Pa 6d lies far down, among the s bands, which pull its lower mark down to −13.1 eV, and can pull its centre too, which comes out at −4.45 eV, so neither is given as a value.", "Energies are from the valence-band top, and states are counted down to −12 eV, or −17 for Hg 5d, Pa 6d and Se 4p. A shell may have gaps between its marks, so its centre is a mean and needn't be a level. Weight in a distant band can pull a mark far out, and the centre too.", "The remaining notes are on the crystal's structure and ground state.", "The crystal's relaxation began in space group P2_1/m with 12 atoms in the primitive cell, and didn't keep that symmetry.", "Against the structure on which the magnetic orders were first compared, the lowest one's relaxation strains the crystal by up to 1.6% and shifts atoms by up to 0.11 Å.", "The ground state's band edges weren't searched for again with spin–orbit coupling, so its gap with that may be too wide."]}, "run_times": {"this_property": ["Our DFT code, r²SCAN+rVV10 single point with density of states (24 atoms, 4×4×4 k-mesh, 7×7×7 k-mesh for the density of states, spin-polarised): 12 min on 16 vCPUs (Intel Xeon)."]}}